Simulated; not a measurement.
{"formula": "Ba6IrAg2Au", "space_group": "P2_1/c", "property": "Mössbauer parameters", "of": {"nucleus": "197Au"}, "method": {"name": "r²SCAN", "program": "dft", "known_error": "Those of linear gold(I) were 11 to 38% too small, and those of square-planar gold(III) up to 1.9 mm/s off, most of all where the measured one is near zero."}, "notes": ["Spin–orbit coupling is left out, which can move the gradients at and beside Ir and Au. In our tests it moved some heavy elements' by next to nothing, and Bi's in Bi₂Se₃ by over half.", "Where the asymmetry is near 1, the signs and Vzz's axis say little.", "The line was fitted to shifts from −1.47 to +2.45 mm/s, so one outside that range may be further off."], "structure": {"cell": {"a": 7.953, "b": 8.794, "c": 14.075, "beta": 123.03}, "sites": [["Ba", "4e", 0.1053, 0.0407, 0.2401], ["Ba", "4e", 0.231, 0.6975, 0.0659], ["Ba", "4e", 0.3738, 0.1731, 0.0615], ["Ir", "2a", 0, 0, 0], ["Ag", "4e", 0.3024, 0.1044, 0.7544], ["Au", "2d", 0.5, 0, 0.5]], "relaxed_in": "r²SCAN", "starting_structure": "a calculated one from the Alexandria database"}, "values": {"sites": {"Au": {"isomer_shift_mm_per_s": null, "quadrupole_splitting_mm_per_s": 0.53, "Vzz_1e21_V_per_m2": 4.33, "asymmetry": 1.0}}}, "ground_state": {"method": "r²SCAN", "program": "dft", "energy_above_hull_meV_per_atom": null, "magnetic_order": "none"}, "notes_on_the_results": {"notes": ["The parameters are for atoms at rest. Velocities are for the γ ray of 77.3 keV. The splitting has the sign of eQVzz, for the ground level's tabulated quadrupole moment Q of +547 mb (Stone, IAEA, INDC(NDS)-0833, 2021).", "At Au the isomer shift comes out as +8.99 mm/s.", "At Au the asymmetry is so near 1 that the quadrupole splitting and Vzz have no sign.", "By Löwdin's projections in the DFT code, Au's d orbitals hold 9.72 electrons, and dxy + dx²−y² − (dxz + dyz)/2 − dz² is −0.01, with z along the axis of Vzz. These counts move charge from anions to cations, so they compare only between sites with like neighbours, and to about 0.03 electron. A positive imbalance makes Vzz more positive, but uneven p orbitals, which aren't counted, often outweigh it.", "The isomer shift is against a source in Pt, from the density at the nucleus by a straight line that is fitted to the measured shifts of 12 sites. It misses those by nearly a fifth of their range, so the shift isn't given as a value.", "The remaining notes are on the crystal's structure and ground state.", "We don't give the energy above the hull, which is in doubt."]}, "run_times": {"this_property": ["r²SCAN single point with electric field gradients (20 atoms, 252 k-points): 84 s on 16 vCPUs (Intel Xeon).", "r²SCAN single point with electric field gradients on a coarser k-mesh as a check (20 atoms, 120 k-points): 4.4 min on 4 vCPUs (Intel Xeon).", "r²SCAN single point (20 atoms, 120 k-points): 61 s on 16 vCPUs (Intel Xeon).", "Together these used 56 vCPU-minutes."]}}